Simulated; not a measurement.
{"formula": "NaInTe2", "space_group": "I4/mcm", "property": "an insulator's gap by self-consistent GW, the same whatever the starting functional", "method": {"name": "QSGW, starting from the crystal as relaxed in r²SCAN+rVV10", "program": "VASP 6.6.1; our DFT code", "as_run": ["QSGW, by VASP on top of our DFT code's G₀W₀, on the structure that r²SCAN+rVV10 relaxed in our DFT code, without spin–orbit coupling or phonons. Starting from HSE06, the levels and orbitals are iterated in both G and the screening."], "by_quantity": ["band gap, least direct gap: QSGW"], "in_general": "Quasiparticle self-consistent GW iterates the levels and orbitals until they reproduce themselves, so it doesn't depend on the starting functional. Its screening lacks the attraction between electrons and holes and is too weak, so its gaps were 0.55 eV wider than measured ones on average over 154 crystals (Großmann and colleagues, 2025). Spin–orbit coupling and phonons, which both narrow gaps, are left out. Our DFT code calculates the first step and VASP the further cycles. Our own scripts extrapolate the first step in plane waves and k-points, add the cycles' change, corrected for their coarse mesh, and interpolate onto denser bands."}, "notes": ["QSGW, by VASP on top of our DFT code's G₀W₀, on the structure that r²SCAN+rVV10 relaxed in our DFT code, without spin–orbit coupling or phonons. Starting from HSE06, the levels and orbitals are iterated in both G and the screening."], "structure": {"cell": {"a": 8.279, "c": 7.198}, "sites": [["Na", "4a", 0, 0, 0.25], ["In", "4b", 0, 0.5, 0.25], ["Te", "8h", 0.1855, 0.6855, 0]], "relaxed_in": "r²SCAN+rVV10", "starting_structure": "a measured one from the Crystallography Open Database"}, "values": {"band_gap_by_QSGW_in_eV": 1.97, "least_direct_gap_by_QSGW_in_eV": 2.19}, "notes_on_the_results": {"notes": ["Band gap by QSGW: 1.97 eV, indirect, from a point near k = (0.19, 0.19, 0) to the zone-boundary point k = (1, 0, 0). The least direct gap is 2.19 eV, at the zone-boundary point k = (1, 0, 0). Here k is in the reciprocal axes of the conventional cell.", "Between the two edge states HSE06 gives a gap of 1.35 eV, one step of GW from it gives 1.79 and QSGW gives 1.97.", "Spin–orbit coupling narrows r²SCAN's gap by 0.07 eV, which isn't included."], "on_the_method": {"caveats": ["The numerical error is about ±0.15 eV, its largest part from the cycles' basis."], "uncertainty_of_the_calculation": {"band gap": "0.15 eV"}}}, "run_times": {"this_calculation": ["Our DFT code, G₀W₀@HSE06 quasiparticle energies with their ground state, 2 runs (8 atoms, 614 bands, 100 eV screening cutoff): 52 s (32 k-points) and 82 s (4×4×4 k-mesh) on 16 vCPUs (Intel Xeon).", "Our DFT code, G₀W₀@r²SCAN quasiparticle energies with their ground state, 3 runs (8 atoms, 4 k-points): from 11 s (614 bands, 100 eV screening cutoff) to 34 s (1,249 bands, 165 eV screening cutoff) on 4 vCPUs (AMD EPYC), summing to 64 s.", "Our DFT code, G₀W₀@r²SCAN quasiparticle energies with their ground state (8 atoms, 4 k-points, 2,410 bands, 260 eV screening cutoff): 28 s on 16 vCPUs (AMD EPYC).", "Our DFT code, r²SCAN single point, 2 runs (8 atoms): 9 s (45 k-points) and 10 s (192 k-points) on 4 vCPUs.", "Our DFT code, r²SCAN single point with band energies, 3 runs (8 atoms, 5×5×5 k-mesh): from 6 s (bands at 1 k-point) to 16 s (bands at 59 k-points) on 4 vCPUs, summing to 30 s.", "Our DFT code, r²SCAN+SOC single point with band energies (8 atoms, 4×4×4 k-mesh, with a search for the band edges over many further k-points): 6 s on 16 vCPUs (AMD EPYC)."]}}